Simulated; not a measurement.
{"formula": "Ca2InRuO6", "space_group": "C2/m", "property": "electronic permittivity and Born charges", "method": {"name": "HSE06 perturbation theory, with the ions held, on the structure from r²SCAN, in its magnetic order and averaged over that order's domains", "program": "dft", "known_error": "In our tests of HSE06 on 15 magnetic insulators, beside four in which it gave no value or didn't finish, the electronic permittivity was typically 6% from the measured one, and no crystal's mean error was much over 10%, except in two compounds of Eu, whose values were 20 and 51% too high, but no tested crystal had a moment on a 4d or 5d metal."}, "notes": ["The indices and the reflectance, at normal incidence, hold well below the gap and above the vibrations, and the polarisability is by Clausius and Mossotti's relation. A single permittivity is a mean over directions, and the single index and the reflectance follow from the mean electronic permittivity. The principal indices are listed lowest first, and the birefringence is their spread.", "Tensors have x along a and y in the plane of a and b, and a Born tensor is that of the atom at its site's listed position, with a row for each direction of the field. An element's sites are numbered in the structure's order.", "The structure's stability wasn't tested in HSE06.", "The remaining notes are on the crystal's structure and ground state.", "r²SCAN can choose the wrong magnetic order, or give one to a crystal that really has none."], "caution": "Some of these results are doubtful; see the notes after them.", "values": {"electronic_permittivity": 5.06, "refractive_index": 2.25, "principal_refractive_indices": [2.232, 2.241, 2.276], "birefringence": 0.044, "reflectance_below_the_gap": 0.148, "electronic_polarisability_Å3_per_formula_unit": 16.9, "electronic_permittivity_tensor": [[5.07, 0, 0.1], [0, 5.02, 0], [0.1, 0, 5.08]], "born_charges_e": [{"site": "Ca", "mean": 2.46, "tensor": [[2.45, 0, 0.08], [0, 2.46, 0], [-0.26, 0, 2.45]]}, {"site": "In", "mean": 4.44, "tensor": [[4.35, 0, -0.73], [0, 4.42, 0], [0.91, 0, 4.55]]}, {"site": "Ru", "mean": 6.18, "tensor": [[6.41, 0, 0.76], [0, 6.03, 0], [-0.52, 0, 6.08]]}, {"site": "O1", "mean": -2.61, "tensor": [[-2.84, 0, -1.39], [0, -1.52, 0], [-1.2, 0, -3.47]]}, {"site": "O2", "mean": -2.58, "tensor": [[-2.5, 0.99, 0.64], [1.13, -3.08, -0.82], [0.63, -0.79, -2.15]]}]}, "structure": {"cell": {"a": 9.55, "b": 5.582, "c": 5.591, "beta": 124.46}, "sites": [["Ca", "4i", 0.2475, 0, 0.725], ["In", "2a", 0, 0, 0], ["Ru", "2d", 0, 0.5, 0.5], ["O", "4i", 0.2659, 0, 0.1557], ["O", "8j", 0.0629, 0.2578, 0.3263]], "relaxed_in": "r²SCAN", "starting_structure": "a calculated one, made by putting other elements into a structure from the Materials Project or the Crystallography Open Database and relaxing it with the learned potential PET-OMat"}, "ground_state": {"method": "r²SCAN", "program": "dft", "energy_above_hull_meV_per_atom": 28, "magnetic_order": "antiferromagnetic"}, "notes_on_the_results": {"notes": ["Where the gap without exact exchange is narrow or closed, as it is here, HSE06's electronic permittivity can be far off.", "The remaining notes are on the crystal's structure and ground state.", "Without a U, the gap in r²SCAN of a compound with moments on an open d shell can be several times too narrow.", "The ground state leaves out spin–orbit coupling, which is strong on Ru, and can change or remove the moments, and with them the order and any gap."]}, "run_times": {"this_property": ["HSE06 single point (20 atoms, 36 k-points, spin-polarised): 46 s on 16 vCPUs (AMD EPYC).", "HSE06 DFPT permittivity and Born charges with their ground state (20 atoms, 36 k-points, spin-polarised): 61 min on 32 vCPUs (Intel Xeon).", "Together these used 33 vCPU-hours."]}}